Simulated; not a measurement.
{"about": "The threshold displacement energy is the least kinetic energy that one atom of a crystal has to be given for a defect to be left behind. It decides which ions and electrons damage the crystal in plasma etching, ion implantation and electron microscopy, and it depends strongly on the direction of the kick.", "case": "Si, bonded to 4 Si, in Si (diamond structure), kicked in one direction (random direction 22, along [0.77 −1 0.16], 43° from pointing at a bonded neighbour)", "series": ["Displacing Si, bonded to 4 Si, in Si (diamond structure), as the kick's direction (indexed in cubic axes) changes", "Displacing an atom A, bonded to 4 A, in crystals A of the diamond structure, with the kick's direction fixed (random direction 22, along [0.77 −1 0.16], 43° from pointing at a bonded neighbour), as the crystal changes"], "method": "Born–Oppenheimer molecular dynamics in r²SCAN, in VASP (plane waves to 300 eV, the PAW files Si, one mean-value k-point, no spin, and Gaussian smearing of 0.1 eV), in a cell of 144 atoms at the lattice constants of r²SCAN. One atom of the relaxed crystal is given the kick, and our own velocity Verlet integrator moves the atoms on VASP's forces. Friction on the half of the atoms that lie farthest from the kick stands in for the rest of the crystal. A trajectory ends once every atom is back on a site of its own element, though not necessarily its first one, or once the damage has stopped changing. In this crystal the damage was watched for twice as long as in others, and wasn't relaxed, so it's read from the last, warm frame. Its thresholds may therefore be too low. In a test with a classical potential, 2 of the 18 vacancies that this rule found healed when they were relaxed, and one became a bond defect. In this crystal's own trajectories, some damage healed only after 0.6 to 1.2 ps, but all 16 of the thresholds' pairs that were followed to about 3 ps lasted. The kick is raised in strides of 20%, or more while no atom gets far, and the first stride that leaves damage is halved. Where an atom first went over 1.8 bonds and came back, at under two thirds of the threshold, the kicks 9.5% on either side are tried too.", "limits": "The nuclei are classical and start at rest, with no thermal or zero-point motion, which would blur the threshold. The electrons stay in their lowest state without spin, so excited states and doping play no part. The cell as a whole is neutral, though a vacancy and an interstitial in it can take opposite charges. Damage counts as lasting if it's still there at the end, however small the barrier to its healing, so much of it may not survive at room temperature. A stronger kick doesn't always leave more damage, and a narrow window of damage can be missed between the kicks that were tried, or below them.", "tests_of_the_method": "The cell's size, the friction and the rules for ending a trajectory were tested without DFT, on 180 thresholds in eight classical models of Si, diamond, SiC, GaN, CdTe, quartz and MgO, against longer runs in cells of about 4,000 atoms with no friction, and with the damage relaxed in both. Of the thresholds for any damage, 60% were the same and 86% within 20%, but 8% differed by over a factor of 1.5, and those for a vacancy and an interstitial did about as well. In the same models a search in steps of 9.5% found a lower window of damage in a tenth of the cases, a median 30% lower. The PAW files' errors at short range are from two free atoms' energy in r²SCAN, in VASP at 400 eV, less that with all electrons, in PySCF. Of 24 relaxed vacancy–interstitial pairs that were drawn at random (in Al2O3, AlN, GaAs, Ge, MgO, Si3N4, SiC, SiGe, SiO2), and run for 0.5 ps at about 250 K, 24 lasted. ", "lab_check": "In tetrahedral semiconductors this method passed its check against measurements. It sets r²SCAN's least threshold for a vacancy and an interstitial, over 10 to 16 directions, against one study's least threshold for each atom, as measured by irradiation with electrons: Si in Si, 10.4 against 12.9 eV (−19%, Loferski and Rappaport, Phys. Rev. 111, 432 (1958)); Ge in Ge, 9.52 against 14.5 eV (−34%, Loferski and Rappaport, Phys. Rev. 111, 432 (1958)); C in diamond, 31.1 against 35 eV (−11%, Phys. Rev. B 14, 3690 (1976)); C in SiC (3C), 18 against 21 eV (−14%, Limoge, C. R. Physique 9, 370 (2008)); As in GaAs, 10.4 against 10 eV (+4%, Barry et al., IEEE Trans. Nucl. Sci. 37, 1726 (1990)); P in InP, 10.4 against 8 eV (+30%, Massarani and Bourgoin, Phys. Rev. B 34, 2470 (1986)); Ga in GaN, 23.7 against 19 eV (+25%, IEEE Trans. Nucl. Sci. (2002)). The median error is 19%, against a pass mark of 25%. Of the 13 pairs whose measured values differ by a factor of 1.5 or more, 11 are in the right order, against a mark of 80%, and the error in their log ratios is 32% of those ratios' size, against a mark of 50%. Our rule for an empty site was changed after InP's first results had been seen. That is 7 of the 14 atoms that were planned, and the rest were left out for their cost and their little use in chips. Indium in InP wasn't among them, as its two measurements disagree (3 to 4 eV, and 6.7), but our 10.4 eV is at least 55% over both, and with 6.7 the pairs' order would just miss its mark. Our damage may be among any element and has to last only a picosecond or less, whereas a measurement is put down to one element, and sees only defects that last far longer.", "crystal_in_r²SCAN": {"name": "Si (diamond structure)", "axes_in_which_directions_are_indexed_Å": {"a": [5.44, 0.0, 0.0], "b": [0.0, 5.44, 0.0], "c": [0.0, 0.0, 5.44]}, "volume_per_atom_Å³": 20.12, "masses_Da": {"Si": 28.08}, "shortest_distance_between_the_supercell's_images_Å": 15.9, "the_struck_atom's_bonds_Å": {"Si": [2.36, 2.36, 2.36, 2.36]}, "the_struck_atom's_Bader_charge": 0.0, "mean_Bader_charges": {"Si": 0.0}}, "direction": {"name": "random direction 22, along [0.77 −1 0.16], 43° from pointing at a bonded neighbour", "unit_vector": [0.603, -0.788, 0.123], "atoms_near_its_line": [{"element": "Si", "ahead_Å": 0.42, "aside_Å": 2.32}, {"element": "Si", "ahead_Å": 1.72, "aside_Å": 1.6}, {"element": "Si", "ahead_Å": 3.78, "aside_Å": 0.69}, {"element": "Si", "ahead_Å": 4.2, "aside_Å": 1.64}]}, "threshold_displacement_energy_in_r²SCAN": {"for_any_lasting_damage": {"eV": 13.7, "between_eV": [13.1, 14.3]}, "for_a_vacancy_and_an_interstitial": {"eV": 13.7, "between_eV": [13.1, 14.3]}, "about": "Each is the middle of the two kicks that it lies between. The second needs an empty site: one that is left over when as many sites as possible are each given an atom of their own, within 0.8 of their shortest bond, or 0.65 for an atom of another element that has a nearer site. Since this crystal's frames are warm, the atom that started on a site also fills it from within a whole bond, if it's on no other site. The second is usually sought up to three times the first, or 153 eV. The first also counts switched bonds and swapped atoms. Either counts damage among any of the crystal's elements, and not only the struck one."}, "kicks_tried_in_r²SCAN": [{"kick_eV": 6.91, "outcome": "no damage: the crystal healed", "farthest_move_of_the_struck_atom_Å": 1.97, "most_kinetic_energy_of_another_atom_eV": 2.5, "fs": 245, "steps": 69, "drift_in_energy_as_percent_of_the_kick": 0.1}, {"kick_eV": 8.29, "outcome": "no damage: the crystal healed", "farthest_move_of_the_struck_atom_Å": 2.34, "most_kinetic_energy_of_another_atom_eV": 2.1, "fs": 269, "steps": 78, "drift_in_energy_as_percent_of_the_kick": 0.2}, {"kick_eV": 9.95, "outcome": "no damage: the crystal healed", "farthest_move_of_the_struck_atom_Å": 2.76, "most_kinetic_energy_of_another_atom_eV": 2.7, "fs": 299, "steps": 90, "drift_in_energy_as_percent_of_the_kick": -0.2}, {"kick_eV": 11.9, "outcome": "no damage: the crystal healed", "farthest_move_of_the_struck_atom_Å": 3.21, "most_kinetic_energy_of_another_atom_eV": 3.7, "fs": 370, "steps": 119, "drift_in_energy_as_percent_of_the_kick": 0.1}, {"kick_eV": 13.1, "outcome": "no damage: the crystal healed", "farthest_move_of_the_struck_atom_Å": 3.56, "most_kinetic_energy_of_another_atom_eV": 2.3, "fs": 334, "steps": 107, "drift_in_energy_as_percent_of_the_kick": -0.1}, {"kick_eV": 14.3, "outcome": "damage (empty sites: 1 Si; atoms between sites or sharing one: 1 Si)", "farthest_move_of_the_struck_atom_Å": 5.07, "most_kinetic_energy_of_another_atom_eV": 1.8, "fs": 568, "steps": 136, "drift_in_energy_as_percent_of_the_kick": 0.0}], "course_of_the_weakest_damaging_kick_in_r²SCAN": {"kick_eV": 14.3, "columns": ["fs", "the struck atom's distance from its site, Å", "its kinetic energy, eV", "the cell's potential energy, eV"], "rows": [[3.42, 0.34, 13.58, 0.72], [5.77, 0.56, 12.39, 1.87], [8.25, 0.78, 10.87, 3.24], [10.9, 1.0, 9.44, 4.26], [16.7, 1.43, 8.05, 4.44], [24.54, 1.96, 6.4, 6.04], [38.06, 2.67, 3.4, 8.76], [57.57, 3.3, 1.48, 10.4], [84.37, 3.82, 0.47, 12.17]], "highest_potential_energy": {"eV": 12.21, "as_percent_of_the_kick": 85, "fs": 89.3, "the_struck_atom's_distance_from_its_site_Å": 3.9}, "most_kinetic_energy_of_another_atom": {"element": "Si", "eV": 1.82, "fs": 19.7}, "closest_approaches_Å": {"Si–Si": 1.87}, "error_of_the_PAW_files_for_two_free_atoms_that_close_as_percent_of_the_kick": "No two atoms came within the range that was tested."}, "what_it_leaves_in_r²SCAN": {"kick_eV": 14.3, "the_struck_atom_ends": "between sites, 4.7 Å from its start", "empty_sites": [{"element": "Si", "from_the_struck_atom's_site_Å": 2.36}], "atoms_out_of_place": 1, "those_atoms": [{"atom": "the struck Si (number 0)", "moved_Å": 4.72, "nearest_site": "Si", "from_that_site_Å": 2.2, "from_the_nearest_empty_site_or_its_periodic_image_Å": 4.39, "neighbours_Å": [["Si", 2.37], ["Si", 2.4], ["Si", 2.42], ["Si", 2.52], ["Si", 2.58], ["Si", 2.67], ["Si", 2.68]]}], "atoms_that_took_a_like_atom's_site": 1}, "energies_by_method": {"about": "Single points in VASP, without spin, on the r²SCAN structures from the kick of 14.3 eV, each less the perfect cell's energy in the same method. They show how far the methods agree on the energies behind the threshold, and aren't thresholds themselves.", "potential_energy_of_its_highest_frame": {"r²SCAN": {"eV": 12.21}, "PBEsol": {"eV": 10.17, "percent_over_r²SCAN": -16.7}, "RPBE": {"eV": 10.86, "percent_over_r²SCAN": -11.0}, "HSE06": {"eV": 12.57, "percent_over_r²SCAN": 3.0}, "with_other_settings": {"r²SCAN on four k-points": {"eV": 12.18, "percent_over_r²SCAN": -0.2}, "r²SCAN at 500 eV, with the PAW files Si_GW": {"eV": 12.12, "percent_over_r²SCAN": -0.7}}, "the_methods_agree_on_its_sign": true}}, "projectiles_from_r²SCAN's_threshold_for_any_damage": {"about": "The least energy with which each could hand a free atom of this element 13.7 eV, in one head-on collision. These aren't a real ion's thresholds: it loses energy on its way in and pushes on several atoms at once, but in a compound can hand on more by way of another element's atom.", "ions_eV": {"H": 102.0, "He": 31.4, "B": 17.1, "F": 14.2, "Ar": 14.1, "As": 17.3, "Xe": 23.6}, "electron_keV": 153.0}, "structures": {"about": "Lengths are in Å, positions are Cartesian, and atoms are counted from 0.", "primitive_cell": {"symbols": ["Si", "Si"], "cell": [[0.0, 2.72, 2.72], [2.72, 0.0, 2.72], [2.72, 2.72, 0.0]], "positions": [[4.0801, 4.0801, 4.0801], [0.0, 0.0, 0.0]]}, "struck_atom_of_the_primitive_cell": 0, "supercell_in_primitive_vectors": [[-5, 2, 2], [-2, 5, -1], [-1, -2, -2]], "struck_atom_of_the_supercell": {"number": 0, "starts_at": [12.24, -17.68, -4.08]}, "supercell_after_the_kick_of_14.3_eV": {"symbols": ["Si", "Si", "Si", "Si", "Si", "Si", "Si", "Si", "Si", "Si", "Si", "Si", "Si", "Si", "Si", "Si", "Si", "Si", "Si", "Si", "Si", "Si", "Si", "Si", "Si", "Si", "Si", "Si", "Si", "Si", "Si", "Si", "Si", "Si", "Si", "Si", "Si", "Si", "Si", "Si", "Si", "Si", "Si", "Si", "Si", "Si", "Si", "Si", "Si", "Si", "Si", "Si", "Si", "Si", "Si", "Si", "Si", "Si", "Si", "Si", "Si", "Si", "Si", "Si", "Si", "Si", "Si", "Si", "Si", "Si", "Si", "Si", "Si", "Si", "Si", "Si", "Si", "Si", "Si", "Si", "Si", "Si", "Si", "Si", "Si", "Si", "Si", "Si", "Si", "Si", "Si", "Si", "Si", "Si", "Si", "Si", "Si", "Si", "Si", "Si", "Si", "Si", "Si", "Si", "Si", "Si", "Si", "Si", "Si", "Si", "Si", "Si", "Si", "Si", "Si", "Si", "Si", "Si", "Si", "Si", "Si", "Si", "Si", "Si", "Si", "Si", "Si", "Si", "Si", "Si", "Si", "Si", "Si", "Si", "Si", "Si", "Si", "Si", "Si", "Si", "Si", "Si", "Si", "Si"], "cell": [[10.8802, -8.1601, -8.1601], [10.8802, -8.1601, 8.1601], [-10.8802, -8.1601, -8.1601]], "positions": [[15.03, -20.2, -1.22], [8.16, -21.79, -8.23], [17.59, -14.99, -1.38], [13.62, -18.81, -5.33], [6.81, -12.24, -9.54], [2.72, -16.3, -13.61], [9.5, -12.24, -6.82], [5.44, -16.36, -10.9], [9.52, -14.97, -4.07], [5.45, -19.06, -8.16], [12.21, -12.29, -4.07], [8.23, -16.35, -8.09], [12.16, -15.19, -1.57], [8.21, -19.03, -5.42], [14.92, -12.28, -1.34], [11.1, -16.29, -5.22], [17.69, -9.51, -1.33], [13.52, -13.63, -5.48], [17.73, -12.24, 1.34], [12.8, -17.12, -3.7], [20.49, -9.45, 1.52], [16.08, -13.77, -2.77], [4.09, -9.52, -9.45], [-0.03, -13.54, -13.59], [6.91, -9.5, -6.73], [2.67, -13.67, -10.89], [9.52, -6.78, -6.81], [5.45, -10.83, -11.0], [6.78, -12.25, -4.06], [2.73, -16.39, -8.18], [9.54, -9.54, -4.05], [5.38, -13.67, -8.19], [12.24, -6.76, -4.05], [8.16, -10.85, -8.21], [9.49, -12.23, -1.35], [5.47, -16.36, -5.42], [12.28, -9.54, -1.36], [8.16, -13.6, -5.42], [14.92, -6.85, -1.39], [10.91, -10.87, -5.44], [12.26, -12.28, 1.35], [8.17, -16.35, -2.71], [14.97, -9.53, 1.35], [10.8, -13.62, -2.7], [17.74, -6.84, 1.4], [13.6, -10.91, -2.74], [17.73, -9.56, 4.08], [13.53, -13.73, -0.09], [1.23, -9.43, -6.69], [-2.66, -13.57, -10.82], [4.11, -6.82, -6.85], [0.23, -10.58, -10.98], [4.09, -9.51, -4.05], [-0.06, -13.59, -8.14], [6.82, -6.77, -4.07], [2.53, -10.83, -8.05], [9.62, -4.0, -4.03], [5.54, -8.2, -8.08], [6.8, -9.5, -1.4], [2.74, -13.63, -5.47], [9.48, -6.9, -1.33], [5.43, -10.88, -5.46], [12.14, -4.05, -1.39], [8.27, -8.11, -5.37], [6.76, -12.18, 1.35], [2.73, -16.32, -2.71], [9.52, -9.53, 1.35], [5.43, -13.62, -2.7], [12.27, -6.85, 1.34], [8.14, -10.87, -2.71], [14.9, -4.09, 1.35], [10.87, -8.19, -2.68], [12.26, -9.49, 4.06], [8.12, -13.55, 0.03], [14.97, -6.81, 4.07], [10.9, -10.9, 0.01], [17.73, -6.78, 6.79], [13.6, -10.88, 2.71], [-1.42, -6.74, -6.74], [-5.42, -10.88, -10.88], [1.36, -6.81, -4.07], [-2.77, -10.92, -8.13], [4.1, -4.08, -4.1], [-0.08, -8.09, -8.12], [1.35, -9.5, -1.35], [-2.75, -13.62, -5.39], [4.05, -6.8, -1.35], [-0.03, -10.93, -5.38], [6.79, -4.07, -1.34], [2.74, -8.15, -5.43], [9.54, -1.39, -1.33], [5.47, -5.45, -5.47], [4.15, -9.47, 1.27], [0.02, -13.62, -2.65], [6.81, -6.77, 1.34], [2.71, -10.88, -2.69], [9.44, -4.09, 1.43], [5.45, -8.13, -2.71], [6.84, -9.34, 3.94], [2.69, -13.58, 0.01], [9.56, -6.77, 4.09], [5.4, -10.85, -0.05], [12.27, -4.13, 4.12], [8.14, -8.2, 0.01], [12.26, -6.83, 6.82], [8.14, -10.84, 2.65], [14.94, -4.11, 6.78], [10.86, -8.18, 2.72], [-1.37, -4.01, -4.12], [-5.43, -8.07, -8.11], [-1.39, -6.8, -1.38], [-5.44, -10.89, -5.45], [1.36, -4.08, -1.35], [-2.73, -8.21, -5.46], [4.12, -1.33, -1.35], [0.01, -5.42, -5.41], [1.31, -6.76, 1.32], [-2.78, -10.93, -2.71], [4.07, -4.11, 1.35], [-0.02, -8.17, -2.74], [6.79, -1.37, 1.34], [2.72, -5.43, -2.74], [3.76, -7.07, 4.03], [-0.03, -10.77, 0.02], [6.7, -4.17, 4.1], [2.69, -8.13, 0.0], [9.47, -1.39, 4.09], [5.45, -5.44, -0.04], [9.56, -4.03, 6.83], [5.41, -8.06, 2.67], [12.22, -3.89, 9.62], [8.16, -8.08, 5.41], [-1.34, -1.33, -1.41], [-5.4, -5.39, -5.46], [1.39, -1.38, 1.34], [-2.71, -5.4, -2.79], [4.04, 1.42, 1.38], [0.04, -2.7, -2.76], [4.08, -1.38, 4.07], [-0.04, -5.44, -0.04], [6.79, 1.33, 4.06], [2.75, -2.71, -0.02], [4.05, 4.08, 4.05], [0.0, 0.01, 0.07]]}}, "run_times": ["r²SCAN relaxation of the crystal's own cell in VASP (2 atoms): 25 s on 16 vCPUs (AMD EPYC).", "r²SCAN relaxation in VASP (144 atoms): 186 s on 32 vCPUs (AMD EPYC).", "a leg of a r²SCAN trajectory in VASP, 7 runs (144 atoms): 223 to 3,631 s each on 32 vCPUs (AMD EPYC, Intel Xeon).", "single points in VASP (r²SCAN, PBEsol, RPBE), 2 runs (144 atoms): 115 to 143 s each on 32 vCPUs (AMD EPYC, Intel Xeon).", "single point in VASP (r²SCAN), 4 runs (144 atoms): 182 to 296 s each on 32 vCPUs (AMD EPYC, Intel Xeon).", "single points in VASP (r²SCAN, HSE06), 2 runs (144 atoms): 1,114 to 1,165 s each on 32 vCPUs (AMD EPYC, Intel Xeon).", "r²SCAN single point in VASP, with Bader's charges by critic2 (144 atoms): 74 s on 32 vCPUs (AMD EPYC)."]}